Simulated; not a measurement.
{"formula": "ZnMoTeO6", "space_group": "P2_12_12", "property": "Raman spectrum", "method": {"name": "harmonic modes at Γ, from force constants by displacements in r²SCAN+rVV10, and Born charges and Raman tensors by perturbation theory in r²SCAN, with Placzek's formula for a powder's areas at 532 nm and 300 K, off resonance", "program": "The DFT code, with our own scripts for the modes, their symmetries and their areas", "known_error": "In our tests on 40 insulators, half of 110 measured Raman lines were met within 1.4%, and nine in ten within 7%; the line of largest area was the one that is measured strongest in 8 of 10 crystals (whose spectra we took from memory), and no efficiency was set against a measured one."}, "notes": ["Strongest means of largest area. Widths aren't calculated, and a narrow line may stand taller.", "Only a few kinds of bond are examined in naming a mode's motion, so it may also stretch others.", "The values leave out spin–orbit coupling.", "The remaining notes are on the crystal's structure and ground state.", "In a wide-gap oxide of Ti, V, Nb, Ta, Mo or W, the gap in r²SCAN+rVV10 is typically 0 to 15% below the measured edge of absorption, by our tests."], "caution": "Some of these results are doubtful; see the notes after them.", "values": {"lines_allowed_by_symmetry": 51, "strongest_line_cm-1": 975, "strongest_line_percent_of_area": 24, "strongest_line_efficiency_1e-9_per_cm_per_sr": 710, "total_efficiency_1e-9_per_cm_per_sr": 2900, "lines": [{"frequency_cm-1": 61, "symmetry": "B3", "area_percent_of_strongest": "<1", "kinetic_energy_and_motion": "Mo 41%, Te 31%, O 22%"}, {"frequency_cm-1": 68, "symmetry": "B2", "area_percent_of_strongest": 1, "kinetic_energy_and_motion": "Te 52%, Mo 23%, O 22%"}, {"frequency_cm-1": 88, "symmetry": "B2", "area_percent_of_strongest": 2, "kinetic_energy_and_motion": "Mo 36%, Zn 31%, O 28%"}, {"frequency_cm-1": 101, "symmetry": "B3", "area_percent_of_strongest": 2, "kinetic_energy_and_motion": "O 45%, Te 23%, Mo 19%"}, {"frequency_cm-1": 109, "symmetry": "A", "area_percent_of_strongest": 15, "kinetic_energy_and_motion": "Mo 67%, O 25%"}, {"frequency_cm-1": 120, "symmetry": "A", "area_percent_of_strongest": 7, "kinetic_energy_and_motion": "O 73%, Zn 26%"}, {"frequency_cm-1": 123, "symmetry": "B3", "area_percent_of_strongest": 4, "kinetic_energy_and_motion": "O 66%, Te 21%"}, {"frequency_cm-1": 127, "symmetry": "B2", "area_percent_of_strongest": 5, "kinetic_energy_and_motion": "O 66%, Zn 30%"}, {"frequency_cm-1": 131, "symmetry": "B3", "area_percent_of_strongest": "<1", "kinetic_energy_and_motion": "Zn 69%"}, {"frequency_cm-1": 134, "symmetry": "B1", "area_percent_of_strongest": 14, "kinetic_energy_and_motion": "Mo 44%, Te 22%, O 22%"}, {"frequency_cm-1": 141, "symmetry": "B2", "area_percent_of_strongest": 5, "kinetic_energy_and_motion": "O 48%, Zn 24%, Te 22%"}, {"frequency_cm-1": 149, "symmetry": "A", "area_percent_of_strongest": 23, "kinetic_energy_and_motion": "Te 68%, O 15%"}, {"frequency_cm-1": 152, "symmetry": "B3", "area_percent_of_strongest": "<1", "kinetic_energy_and_motion": "O 52%, Zn 31%"}, {"frequency_cm-1": 168, "symmetry": "A", "area_percent_of_strongest": 9, "kinetic_energy_and_motion": "Zn 49%, O 32%, Te 17%"}, {"frequency_cm-1": 168, "symmetry": "B2", "area_percent_of_strongest": "<1", "kinetic_energy_and_motion": "Zn 54%, Te 19%, Mo 18%"}, {"frequency_cm-1": 174, "symmetry": "B3", "area_percent_of_strongest": 1, "kinetic_energy_and_motion": "O 76%, Zn 22%"}, {"frequency_cm-1": 189, "symmetry": "B1", "area_percent_of_strongest": "<1", "kinetic_energy_and_motion": "O 88%"}, {"frequency_cm-1": 192, "symmetry": "B2", "area_percent_of_strongest": "<1", "kinetic_energy_and_motion": "O 78%"}, {"frequency_cm-1": 231, "symmetry": "B1", "area_percent_of_strongest": "<1", "kinetic_energy_and_motion": "Zn 56%, Te 28%, O 15%"}, {"frequency_cm-1": 234, "symmetry": "B3", "area_percent_of_strongest": "<1", "kinetic_energy_and_motion": "O 55%, Te 34%"}, {"frequency_cm-1": 237, "symmetry": "B2", "area_percent_of_strongest": "<1", "kinetic_energy_and_motion": "O 47%, Te 27%, Zn 21%"}, {"frequency_cm-1": 247, "symmetry": "B3", "area_percent_of_strongest": 1, "kinetic_energy_and_motion": "O 38%, Zn 26%, Te 21%"}, {"frequency_cm-1": 255, "symmetry": "B2", "area_percent_of_strongest": "<1", "kinetic_energy_and_motion": "O 66%, Te 17%"}, {"frequency_cm-1": 282, "symmetry": "A", "area_percent_of_strongest": 14, "kinetic_energy_and_motion": "O 95%"}, {"frequency_cm-1": 295, "symmetry": "B1", "area_percent_of_strongest": "<1", "kinetic_energy_and_motion": "O 90%"}, {"frequency_cm-1": 301, "symmetry": "A", "area_percent_of_strongest": 24, "kinetic_energy_and_motion": "O 96%"}, {"frequency_cm-1": 304, "symmetry": "B3", "area_percent_of_strongest": "<1", "kinetic_energy_and_motion": "O 89%"}, {"frequency_cm-1": 322, "symmetry": "B2", "area_percent_of_strongest": "<1", "kinetic_energy_and_motion": "O 94%"}, {"frequency_cm-1": 328, "symmetry": "B1", "area_percent_of_strongest": 2, "kinetic_energy_and_motion": "O 97%"}, {"frequency_cm-1": 350, "symmetry": "B2", "area_percent_of_strongest": "<1", "kinetic_energy_and_motion": "O 89%"}, {"frequency_cm-1": 350, "symmetry": "B3", "area_percent_of_strongest": "<1", "kinetic_energy_and_motion": "O 82%, Mo 17%"}, {"frequency_cm-1": 370, "symmetry": "A", "area_percent_of_strongest": 52, "kinetic_energy_and_motion": "O 93%"}, {"frequency_cm-1": 375, "symmetry": "A", "area_percent_of_strongest": 10, "kinetic_energy_and_motion": "O 98%"}, {"frequency_cm-1": 386, "symmetry": "B1", "area_percent_of_strongest": "<1", "kinetic_energy_and_motion": "O 97%"}, {"frequency_cm-1": 397, "symmetry": "B1", "area_percent_of_strongest": "<1", "kinetic_energy_and_motion": "O 91%"}, {"frequency_cm-1": 402, "symmetry": "B2", "area_percent_of_strongest": "<1", "kinetic_energy_and_motion": "O 75%, Mo 18%"}, {"frequency_cm-1": 432, "symmetry": "B3", "area_percent_of_strongest": "<1", "kinetic_energy_and_motion": "O 86%"}, {"frequency_cm-1": 477, "symmetry": "A", "area_percent_of_strongest": 4, "kinetic_energy_and_motion": "O 99%"}, {"frequency_cm-1": 509, "symmetry": "B1", "area_percent_of_strongest": "<1", "kinetic_energy_and_motion": "O 99%"}, {"frequency_cm-1": 612, "symmetry": "B2", "area_percent_of_strongest": "<1", "kinetic_energy_and_motion": "O 82%"}, {"frequency_cm-1": 633, "symmetry": "B3", "area_percent_of_strongest": "<1", "kinetic_energy_and_motion": "O 88%"}, {"frequency_cm-1": 657, "symmetry": "B1", "area_percent_of_strongest": "<1", "kinetic_energy_and_motion": "O 91%"}, {"frequency_cm-1": 660, "symmetry": "B3", "area_percent_of_strongest": "<1", "kinetic_energy_and_motion": "O 84%; stretches Mo–O"}, {"frequency_cm-1": 683, "symmetry": "B2", "area_percent_of_strongest": 2, "kinetic_energy_and_motion": "O 89%"}, {"frequency_cm-1": 714, "symmetry": "A", "area_percent_of_strongest": 87, "kinetic_energy_and_motion": "O 93%"}, {"frequency_cm-1": 781, "symmetry": "B1", "area_percent_of_strongest": 6, "kinetic_energy_and_motion": "O 92%; stretches Mo–O"}, {"frequency_cm-1": 787, "symmetry": "A", "area_percent_of_strongest": 10, "kinetic_energy_and_motion": "O 91%; stretches Mo–O"}, {"frequency_cm-1": 903, "symmetry": "B2", "area_percent_of_strongest": "<1", "kinetic_energy_and_motion": "O 81%, Mo 19%; stretches Mo–O"}, {"frequency_cm-1": 914, "symmetry": "B3", "area_percent_of_strongest": "<1", "kinetic_energy_and_motion": "O 81%, Mo 19%; stretches Mo–O"}, {"frequency_cm-1": 968, "symmetry": "B1", "area_percent_of_strongest": 1, "kinetic_energy_and_motion": "O 92%; stretches Mo–O"}, {"frequency_cm-1": 975, "symmetry": "A", "area_percent_of_strongest": 100, "kinetic_energy_and_motion": "O 90%; stretches Mo–O"}], "optical_modes_by_where_symmetry_allows_them": {"Raman": "12A", "Raman and infrared": "11B1 + 14B2 + 14B3"}, "mean_electronic_permittivity": 4.62}, "structure": {"cell": {"a": 5.019, "b": 5.241, "c": 8.812}, "sites": [["Zn", "2a", 0, 0, 0.0237], ["Mo", "2b", 0, 0.5, 0.6892], ["Te", "2b", 0, 0.5, 0.2478], ["O", "4c", 0.1523, 0.2845, 0.5721], ["O", "4c", 0.2238, 0.6745, 0.1072], ["O", "4c", 0.2367, 0.1772, 0.2068]], "relaxed_in": "r²SCAN+rVV10", "starting_structure": "a measured one from the Crystallography Open Database"}, "ground_state": {"method": "r²SCAN+rVV10", "program": "dft", "energy_above_hull_meV_per_atom": 13, "magnetic_order": "none"}, "notes_on_the_results": {"notes": ["The line at 714 cm⁻¹ is 87% as strong as the strongest, so a small error could make them change places.", "In the vibration at 975 cm⁻¹, with the largest move of an atom taken as 0.1 Å, the first-order changes of length include +0.01 to +0.11 Å for Mo–O (1.71 to 1.86 Å long, and changing most at 1.71) and −0.02 to −0.01 Å for Te–O (1.91 to 2.10 Å long).", "For the three strongest lines, the sites with at least 15% of the kinetic energy are: O1 (87%) in the A line at 975 cm⁻¹; O2 (89%) in the A line at 714 cm⁻¹; O1 (68%) and O2 (23%) in the A line at 370 cm⁻¹. An element's sites are numbered in the structure's order.", "Polar modes are given at their transverse frequencies, with only the Raman area that is scattered within about 15 cm⁻¹ of those. Their longitudinal and oblique waves scatter at other frequencies, up to 982 cm⁻¹, and are left out of the lines, the total and the shares.", "A separate calculation of its harmonic spectrum, by frozen waves, found no imaginary mode at its own wavevectors."]}, "run_times": {"this_property": ["r²SCAN+rVV10 finite-difference Γ-point phonons with their ground state (18 atoms, 48 k-points): 71 s on 16 vCPUs (AMD EPYC).", "r²SCAN DFPT permittivity and Born charges with their ground state (18 atoms, 48 k-points, further k-points of its own for the field's response): 14 s on 16 vCPUs (AMD EPYC).", "r²SCAN DFPT Raman tensors and χ⁽²⁾ with their ground state (18 atoms, 18 k-points, 48-point k-mesh for the density and further k-points of its own for the field's response): 70 s on 16 vCPUs (AMD EPYC).", "Together these used 41 vCPU-minutes."]}}